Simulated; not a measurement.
{"formula": "TlAlSiO4", "space_group": "Pnma", "property": "Seebeck coefficient against doping and temperature", "of": {"carriers": "holes"}, "method": {"name": "Boltzmann equation at a constant relaxation time, on HSE06's bands with spin–orbit coupling, as our own script fitted them to its levels and r²SCAN's", "program": "The DFT code and BoltzTraP2 26.3.1", "known_error": "In our only tests with gaps over 1 eV in r²SCAN, on three oxides and TiCoSb, whose gaps reach 2.2 eV, it fell short of all 14 measured coefficients, typically by a third."}, "notes": ["BoltzTraP2 interpolated the bands from 155 k-points that symmetry leaves distinct, and misses further points near the edges by about 2 meV.", "Each mass is that of one parabolic band with as many holes and the same conductivity or Seebeck coefficient.", "The values without an axis are for grains of all orientations side by side.", "While one sign of carrier conducts, the coefficient depends on how the relaxation time changes with energy, and not on its length. The second set of values has scattering in proportion to the density of states, which in doped crystals missed measurements by more, nearly always falling short, and sometimes had the wrong sign.", "Doping only moves the Fermi level in the static crystal's bands, which is crude at 10²¹ per cm³. Phonon drag and polarons are left out, and whether the crystal can be so doped or so heated isn't calculated.", "The remaining notes are on the crystal's structure and ground state.", "The gap in r²SCAN is typically 20 to 30% too narrow, by our tests.", "With spin–orbit coupling a gap in r²SCAN is usually too narrow, so it needn't be nearer the real one than the gap without."], "caution": "Some of these results are doubtful; see the notes after them.", "structure": {"cell": {"a": 8.198, "b": 5.408, "c": 9.51}, "sites": [["Tl", "4c", 0.009, 0.25, 0.1834], ["Al", "4c", 0.3079, 0.25, 0.9124], ["Si", "4c", 0.2087, 0.25, 0.5731], ["O", "4c", 0.0148, 0.25, 0.562], ["O", "4c", 0.269, 0.25, 0.734], ["O", "8d", 0.2146, 0.5075, 0.9932]], "relaxed_in": "r²SCAN", "starting_structure": "a measured one from the Crystallography Open Database"}, "values": {"net_doping_per_cm3": [1e+18, 1e+19, 1e+20, 1e+21], "seebeck_coefficient_microvolt_per_K": {"300 K": [660, 462, 270, 118], "600 K": [770, 572, 375, 189], "900 K": [823, 625, 427, 233]}, "seebeck_coefficient_with_scattering_by_density_of_states_microvolt_per_K": {"300 K": [585, 386, 191, 30], "600 K": [690, 492, 295, 112], "900 K": [754, 556, 359, 168]}, "seebeck_coefficient_by_axis_microvolt_per_K": {"a": {"300 K": [709, 511, 319, 153], "600 K": [785, 587, 389, 191], "900 K": [816, 617, 419, 220]}, "b": {"300 K": [641, 443, 249, 92], "600 K": [755, 556, 360, 178], "900 K": [817, 619, 421, 231]}, "c": {"300 K": [631, 433, 239, 85], "600 K": [767, 568, 373, 201], "900 K": [846, 648, 451, 263]}}, "conductivity_over_relaxation_time_1e18_per_ohm_m_s": {"300 K": [0.011, 0.11, 1.0, 7.3], "600 K": [0.0062, 0.062, 0.61, 5.2], "900 K": [0.0043, 0.043, 0.43, 3.9]}, "conductivity_over_relaxation_time_by_axis_1e18_per_ohm_m_s": {"a": {"300 K": [0.01, 0.1, 1.0, 9.9], "600 K": [0.0077, 0.077, 0.76, 7.0], "900 K": [0.0054, 0.054, 0.54, 5.0]}, "b": {"300 K": [0.014, 0.14, 1.3, 7.9], "600 K": [0.0069, 0.069, 0.67, 5.4], "900 K": [0.0046, 0.045, 0.45, 4.0]}, "c": {"300 K": [0.0084, 0.083, 0.77, 4.2], "600 K": [0.004, 0.039, 0.38, 3.1], "900 K": [0.0029, 0.029, 0.29, 2.6]}}, "fermi_level_below_the_valence_band_top_eV": {"300 K": [-0.14, -0.08, -0.02, 0.06], "600 K": [-0.35, -0.23, -0.11, 0.02], "900 K": [-0.59, -0.41, -0.23, -0.04]}, "conductivity_mass_in_electron_masses": {"300 K": [2.6, 2.6, 2.7, 3.9], "600 K": [4.6, 4.6, 4.7, 5.4], "900 K": [6.6, 6.6, 6.6, 7.2]}, "seebeck_mass_in_electron_masses": {"300 K": [3.6, 3.6, 3.7, 4.4], "600 K": [4.3, 4.3, 4.3, 4.3], "900 K": [4.3, 4.3, 4.3, 4.3]}, "highest_power_factor_over_relaxation_time_1e10_W_per_m_K2_s": {"300 K": 11, "600 K": 18, "900 K": 21}, "doping_at_that_power_factor_per_cm3": {"300 K": 6e+20, "600 K": 1e+21, "900 K": 1e+21}, "seebeck_coefficient_at_that_power_factor_microvolt_per_K": {"300 K": 144, "600 K": 189, "900 K": 233}, "gap_of_these_bands_eV": 4.62}, "ground_state": {"method": "r²SCAN", "program": "dft", "energy_above_hull_meV_per_atom": 0, "magnetic_order": "none"}, "notes_on_the_results": {"notes": ["The bands are r²SCAN's, corrected by a fit to HSE06's own levels at 60 k-points. Near the edges the fit misses a point that is left out of it by about 29 meV, on average.", "The bands have a gap of 4.62 eV, against a gap of 3.73 eV in r²SCAN with spin–orbit coupling.", "Within 0.3 eV of their top, the valence bands have maxima at the zone-boundary point k = (0, 0.5, 0.5) (one valley, shared by 2 bands), at Γ (one valley, 0.04 eV lower), at the zone-boundary point k = (0, 0.5, 0) (one valley, 0.16 eV lower), at a point near k = (0.17, 0, 0) (2 valleys, 0.18 eV lower) and further off at other points. Here k is in the reciprocal axes of the conventional cell. Near the valence band's top the fit misses one of HSE06's own levels by 75 meV, so a valley there may be only the fit's, and the holes' masses and coefficients may be well off. Valleys with a barrier of under 15 meV between them count as one.", "The highest power factor is sought among the dopings of 10¹⁷ to 10²¹ per cm³ that give the coefficient the carriers' own sign, and leave the Fermi level within 0.5 eV of the gap. At 600 and 900 K it is still rising at one of those limits.", "The remaining notes are on the crystal's structure and ground state.", "The crystal's relaxation began in space group P2_1/c with 28 atoms in the primitive cell, and ended within 0.03 Å of the higher symmetry of space group Pnma.", "Learned potentials relaxed some other structures of this formula and put them higher, and DFT didn't calculate them, so one may still be lower."]}, "run_times": {"this_property": ["r²SCAN+SOC single point with band energies, 6 runs (28 atoms, 24 k-points): from 14 s (bands at 6 k-points) to 56 s (bands at 68 k-points) on 16 vCPUs (AMD EPYC), summing to 3.4 min.", "Gaussian-process model of a hybrid's correction to the bands, 5 runs: 2 to 3 s each on 4 vCPUs, summing to 11 s.", "HSE06+SOC single point with band energies, 8 runs (28 atoms, 12 k-points, light settings): from 68 s (bands at 6 k-points) to 80 s (bands at 9 k-points) on 32 vCPUs (AMD EPYC), summing to 9.6 min.", "BoltzTraP2, band interpolation and Boltzmann transport (28 atoms, 20 bands, 155 irreducible k-points): 5 s on 4 vCPUs (Intel Xeon).", "BoltzTraP2, band interpolation and search for valleys (28 atoms, 20 bands, 155 irreducible k-points): 3 s on 4 vCPUs (AMD EPYC).", "Together these used 6.1 vCPU-hours."]}}